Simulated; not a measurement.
{"formula": "Sc2NiGe2", "space_group": "P4/mbm", "property": "band gap", "method": {"name": "HSE06, without phonons or spin–orbit coupling", "program": "dft", "known_error": "In our tests HSE06 closed several narrow gaps, of up to 0.3 eV, and an optical one of 0.75 eV. A zero can also be false where the real crystal has a lower symmetry."}, "caution": "The crystal's structure or ground state is in some doubt; see the notes after the results.", "values": {"band_gap_eV": 0.0}, "structure": {"cell": {"a": 6.326, "c": 4.205}, "sites": [["Sc", "4g", 0.1699, 0.6699, 0], ["Ni", "2b", 0, 0, 0.5], ["Ge", "4h", 0.3572, 0.8572, 0.5]], "relaxed_in": "r²SCAN", "starting_structure": "a calculated one from the Alexandria database"}, "ground_state": {"method": "r²SCAN", "program": "dft", "energy_above_hull_meV_per_atom": 93, "band_gap_eV": 0.0, "magnetic_order": "none"}, "notes_on_the_results": {"notes": ["The remaining notes are on the crystal's structure and ground state.", "Another structure of this formula, one from OQMD in space group C2/m, lies 80 meV per atom below the crystal."]}, "run_times": {"this_property": ["HSE06 single point with band energies (10 atoms, 108 k-points, bands at 8 k-points): 43 s on 16 vCPUs (Intel Xeon)."]}}